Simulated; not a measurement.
{"formula": "ScZr3Nb", "space_group": "P-1", "property": "plasma frequency and Fermi velocity", "method": {"name": "r²SCAN", "program": "The DFT code and BoltzTraP2 26.3.1", "known_error": "In our tests on 28 metals, its plasma frequencies missed the measured ones by 13% in the median and were mostly too high, most of all in the magnets Fe and FeSn, at 1.7 and 2.6 times the measured."}, "notes": ["BoltzTraP2 interpolated the bands from 11906 irreducible k-points. The sums over the Fermi surface are at 300 K, without spin–orbit coupling. The plasma frequency is Drude's, unscreened. All electrons are taken to have one mean free path λ, which isn't calculated. Correlations that make electrons heavier are left out."], "values": {"plasma_frequency_eV": 2.43, "rms_fermi_velocity_1e5_m_per_s": 2.32, "resistivity_times_mean_free_path_1e-16_ohm_m2": 20.8, "lowest_plasma_frequency_eV": 2.15, "highest_plasma_frequency_eV": 2.85, "resistivity_times_mean_free_path_along_best_axis_1e-16_ohm_m2": 16.2, "resistivity_times_mean_free_path_along_worst_axis_1e-16_ohm_m2": 24.4}, "structure": {"cell": {"a": 3.112, "b": 7.765, "c": 10.035, "alpha": 70.39, "beta": 90.1, "gamma": 78.83}, "sites": [["Sc", "2i", 0.0552, 0.3819, 0.1574], ["Zr", "2i", 0.2514, 0.0133, 0.7465], ["Zr", "2i", 0.3417, 0.7916, 0.5456], ["Zr", "2i", 0.3611, 0.7939, 0.0676], ["Nb", "2i", 0.0488, 0.5875, 0.3643]], "relaxed_in": "r²SCAN", "starting_structure": "a calculated one from the Alexandria database"}, "ground_state": {"method": "r²SCAN", "program": "dft", "energy_above_hull_meV_per_atom": 89, "magnetic_order": "none"}, "notes_on_the_results": {"notes": ["The plasma frequency is 2.85 eV at 10° from a, 2.21 at 9° from [1−11] and 2.15 at 11° from [1−1−1], with a root mean square of 2.43. On their own k-mesh, these sums have 0.93 states per eV and atom at the Fermi level.", "The resistivity times λ is 16.2 × 10⁻¹⁶ Ω m² at 12° from a, 23.9 at 12° from [1−1−1] and 24.4 at 20° from the normal to the ac plane, with a harmonic mean of 20.8."]}, "run_times": {"this_property": ["r²SCAN single point with band energies, 18 runs (10 atoms, 220 k-points): from 15 s (bands at 196 k-points) to 56 s (bands at 1,489 k-points) on 16 vCPUs, summing to 11 min.", "BoltzTraP2, band interpolation and Boltzmann transport, 3 runs (10 atoms, 11 bands): from 4 s (196 irreducible k-points) to 12 s (1,442 irreducible k-points) on 4 vCPUs (AMD EPYC), summing to 21 s.", "BoltzTraP2, band interpolation and Boltzmann transport, 2 runs (10 atoms, 11 bands): 46 s (4,302 irreducible k-points) and 8.7 min (11,906 irreducible k-points) on 32 vCPUs.", "Together these used 8.0 vCPU-hours."]}}